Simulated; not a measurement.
{"material": "amorphous Al₂Mg₂O₅ on Si", "family": "amorphous insulators on silicon, germanium and other cubic channels", "design": {"channel": "Si", "host": "Al", "guest": "Mg", "share": 0.5, "nitrogen": 0}, "what": "one periodic stack of amorphous Al₂Mg₂O₅ and Si(001), with two interfaces", "formula": "Al32Mg32O96Si88", "method": "A stack is periodic, with two abrupt interfaces on Si(001), and has no native oxide, interlayer, hydrogen or fixed charge. The insulator has just enough extra anions to take the electrons of the faces' cut bonds. The insulator was melted and quenched between the faces by the learned potential PET-MAD, with every mass set to 25 u, under restraints that keep the channel whole, its back bonds free of anions, the anions apart and the film unpolarised. Then r²SCAN relaxed it for up to about eight steps at one k-point, with the channel's inner planes held, and lined up the two sides by the potentials at their atoms. The insulator's edges are medians over 6 cells of the glass alone, which PET-MAD quenched and r²SCAN relaxed. They are from PBE0 with 1/ε∞ of exact exchange, in one snapshot of PET-MAD's zero-point and 300 K vibrations. The channel's edges are HSE06's at r²SCAN's lattice, with the valence edge raised as spin–orbit coupling raises r²SCAN's. The code is our DFT code, but for the channel's lattice and spin–orbit shift and the glass's ε∞, which are VASP's.", "check_against_measurements": {"summary": "This method failed its check, against internal photoemission from one group on 12 channels and photoemission from seven groups on silicon. Between channels, a change in the insulator's conduction edge over the channel's valence edge was 0.68 eV off (root mean square), where 0.5 was allowed and predicting no change gives 0.70. A change of insulator was 0.69 eV off for electrons, against 0.64, and 0.87 for holes, against 0.92. Without silica, both were about twice as far off as predicting no change. Against internal photoemission, the conduction edges of insulators other than silica lay 0.5 eV too low on silicon, on average, and 0.5 eV too high on germanium. Barriers for holes were 0.7 eV too high on average, and Al₂O₃'s and HfO₂'s on silicon 0.9 to 2.3 eV too high. Nine of the alloy channels weren't compared, SiGe among them. The channel's gap, which the barrier for electrons subtracts, is unchecked, as are the density, the permittivity and the bonds.", "properties": {}}, "caveats": ["The potential feels no long-range field, and it sets where the ions near the interface end up, and so the interface's dipole. Melting eight pairs again in r²SCAN moved their mean barriers by up to 0.7 eV, and the standard errors leave that out.", "A stack has a gap if r²SCAN gives it over 0.3 eV at its one k-point. The others are averaged in, and the mean is unsound if they are the majority.", "By our own rule, a cell is partly crystallised if its cations' strongest Bragg peak is over half a perfect crystal's. Glassy ones have 0.15 to 0.4 of it, and some lie between.", "The hybrid's gaps of these glasses can miss those of real films by about 2 eV either way. Silica's is 9.9 eV against a measured 8.9 (Afanas'ev and Stesmans, 2000)."], "against_photoemission": "This very pair wasn't compared. In the check's Al₂O₃ on Si, the insulator's conduction edge over the channel's valence edge is 1.37 eV below the median of 4 series of measurements (whose values span 0.6 eV), and the barrier for holes is 1.87 eV above the median of 6 series of measurements (whose values span 1.0 eV). In the check's Al₂Hf₂O₇ on Si, the insulator's conduction edge over the channel's valence edge is 0.76 eV below one group's measured value, and the barrier for holes is 1.77 eV above one group's measured value. In the check's AlLaO₃ on Si, the insulator's conduction edge over the channel's valence edge is within 0.1 eV of one group's measured value, and the barrier for holes is 0.36 eV above what follows from that group's gap of the insulator. In the check's MgO on Si, the insulator's conduction edge over the channel's valence edge is 0.80 eV below one group's measured value, and the barrier for holes is 0.31 eV above what follows from that group's gap of the insulator. This design may miss by another amount.", "this_stack": {"electron_barrier_ev": 1.929, "hole_barrier_ev": 3.543, "r2scan_gap_at_one_k_point_ev": 0.523}, "mean_of_all_stacks": {"electron_barrier_ev": 1.534, "hole_barrier_ev": 3.94, "percent_with_a_gap": 100.0}, "partly_crystallised": false, "strongest_bragg_peak_of_the_cations": 0.304, "mean_atom_of_the_channel_faces": {"bonds_to_insulator_anions": 1.938, "bonds_to_insulator_cations": 0.062, "bonds_along_the_face": 0.0, "share_with_under_four_bonds": 0.062}, "largest_force_left_ev_angstrom": 0.088, "quench_ps": 13.8, "structure_from_learned_potential": {"lattice_angstrom": [[10.88, 0.0, 0.0], [0.0, 10.88, 0.0], [0.0, 0.0, 32.127]], "sites_fractional": [["Si", 0.9745, 0.9857, 0.4263], ["Si", 0.2582, 0.2697, 0.411], ["Si", 0.9735, 0.4876, 0.4164], ["Si", 0.2594, 0.7815, 0.4218], ["Si", 0.4803, 0.978, 0.422], ["Si", 0.7661, 0.2789, 0.4252], ["Si", 0.4567, 0.4777, 0.4252], ["Si", 0.7626, 0.7717, 0.4245], ["Si", 0.1111, 0.3749, 0.3752], ["Si", 0.3768, 0.1214, 0.3793], ["Si", 0.1175, 0.8858, 0.3807], ["Si", 0.3638, 0.6267, 0.3824], ["Si", 0.6123, 0.3759, 0.3845], ["Si", 0.8634, 0.1244, 0.3839], ["Si", 0.6243, 0.8758, 0.3804], ["Si", 0.8633, 0.6309, 0.3789], ["Si", 0.9908, 0.2392, 0.3379], ["Si", 0.2469, 0.0015, 0.3378], ["Si", 0.9995, 0.751, 0.3387], ["Si", 0.2481, 0.5013, 0.3377], ["Si", 0.5018, 0.2502, 0.3386], ["Si", 0.7474, 0.0008, 0.3386], ["Si", 0.4986, 0.7457, 0.3396], ["Si", 0.7405, 0.4975, 0.3394], ["Si", 0.125, 0.125, 0.2963], ["Si", 0.375, 0.375, 0.2963], ["Si", 0.125, 0.625, 0.2963], ["Si", 0.375, 0.875, 0.2963], ["Si", 0.625, 0.125, 0.2963], ["Si", 0.875, 0.375, 0.2963], ["Si", 0.625, 0.625, 0.2963], ["Si", 0.875, 0.875, 0.2963], ["Si", 0.0, 0.0, 0.254], ["Si", 0.25, 0.25, 0.254], ["Si", 0.0, 0.5, 0.254], ["Si", 0.25, 0.75, 0.254], ["Si", 0.5, 0.0, 0.254], ["Si", 0.75, 0.25, 0.254], ["Si", 0.5, 0.5, 0.254], ["Si", 0.75, 0.75, 0.254], ["Si", 0.125, 0.375, 0.2117], ["Si", 0.375, 0.125, 0.2117], ["Si", 0.125, 0.875, 0.2117], ["Si", 0.375, 0.625, 0.2117], ["Si", 0.625, 0.375, 0.2117], ["Si", 0.875, 0.125, 0.2117], ["Si", 0.625, 0.875, 0.2117], ["Si", 0.875, 0.625, 0.2117], ["Si", 0.0, 0.25, 0.1693], ["Si", 0.25, 0.0, 0.1693], ["Si", 0.0, 0.75, 0.1693], ["Si", 0.25, 0.5, 0.1693], ["Si", 0.5, 0.25, 0.1693], ["Si", 0.75, 0.0, 0.1693], ["Si", 0.5, 0.75, 0.1693], ["Si", 0.75, 0.5, 0.1693], ["Si", 0.125, 0.125, 0.127], ["Si", 0.375, 0.375, 0.127], ["Si", 0.125, 0.625, 0.127], ["Si", 0.375, 0.875, 0.127], ["Si", 0.625, 0.125, 0.127], ["Si", 0.875, 0.375, 0.127], ["Si", 0.625, 0.625, 0.127], ["Si", 0.875, 0.875, 0.127], ["Si", 0.0013, 0.9966, 0.0859], ["Si", 0.2469, 0.2527, 0.0853], ["Si", 0.002, 0.5011, 0.0821], ["Si", 0.2543, 0.7496, 0.0816], ["Si", 0.5025, 0.9971, 0.0824], ["Si", 0.751, 0.2505, 0.0831], ["Si", 0.5038, 0.5025, 0.0817], ["Si", 0.7536, 0.749, 0.0838], ["Si", 0.1266, 0.3731, 0.0393], ["Si", 0.3681, 0.1257, 0.0437], ["Si", 0.1314, 0.8854, 0.0417], ["Si", 0.3824, 0.6295, 0.0355], ["Si", 0.6391, 0.3832, 0.0381], ["Si", 0.8759, 0.1164, 0.0435], ["Si", 0.6353, 0.873, 0.0389], ["Si", 0.8844, 0.6344, 0.0389], ["Si", 0.0067, 0.2258, 0.0008], ["Si", 0.225, 0.0335, 0.9965], ["Si", 0.9988, 0.7804, 0.9972], ["Si", 0.2755, 0.4763, 0.9961], ["Si", 0.4865, 0.2624, 0.006], ["Si", 0.7808, 0.9785, 0.9951], ["Si", 0.5373, 0.7348, 0.9927], ["Si", 0.7518, 0.532, 0.9921], ["Al", 0.3369, 0.5489, 0.5657], ["O", 0.8344, 0.2697, 0.7615], ["Al", 0.972, 0.3528, 0.7701], ["O", 0.0311, 0.2794, 0.8139], ["O", 0.604, 0.8073, 0.8607], ["Al", 0.8656, 0.6144, 0.9036], ["Mg", 0.1741, 0.441, 0.4783], ["O", 0.1614, 0.7946, 0.5661], ["O", 0.8653, 0.1258, 0.5342], ["Al", 0.2738, 0.9629, 0.6698], ["Mg", 0.5307, 0.0439, 0.7242], ["Al", 0.5684, 0.0592, 0.6291], ["Al", 0.6896, 0.2032, 0.8408], ["O", 0.8332, 0.7734, 0.9002], ["Al", 0.4508, 0.7632, 0.7604], ["O", 0.6511, 0.3571, 0.8232], ["O", 0.6085, 0.8815, 0.532], ["O", 0.5399, 0.71, 0.616], ["Mg", 0.6693, 0.1672, 0.9246], ["O", 0.3012, 0.3209, 0.7239], ["Al", 0.2631, 0.844, 0.8455], ["O", 0.5316, 0.2253, 0.6318], ["O", 0.3956, 0.6864, 0.541], ["O", 0.2238, 0.5076, 0.9498], ["O", 0.248, 0.4571, 0.5321], ["O", 0.8744, 0.3834, 0.4297], ["Al", 0.0625, 0.5055, 0.611], ["O", 0.1133, 0.1269, 0.5579], ["O", 0.9291, 0.7702, 0.8129], ["Al", 0.3564, 0.3654, 0.8419], ["Mg", 0.4834, 0.3513, 0.9304], ["Mg", 0.3892, 0.2368, 0.6736], ["O", 0.3093, 0.2337, 0.571], ["Mg", 0.6774, 0.8535, 0.9169], ["Mg", 0.2977, 0.5878, 0.8245], ["O", 0.1728, 0.0167, 0.6291], ["Mg", 0.5544, 0.6496, 0.5049], ["O", 0.0437, 0.7125, 0.7367], ["O", 0.3858, 0.226, 0.8131], ["Mg", 0.8801, 0.3527, 0.9179], ["Al", 0.1519, 0.2791, 0.7056], ["Mg", 0.6974, 0.2863, 0.7201], ["Al", 0.6408, 0.4558, 0.868], ["O", 0.5748, 0.1591, 0.5362], ["O", 0.5183, 0.8022, 0.947], ["Mg", 0.7607, 0.9126, 0.6915], ["O", 0.0423, 0.1614, 0.7125], ["O", 0.1194, 0.1364, 0.982], ["Mg", 0.498, 0.7913, 0.666], ["O", 0.5413, 0.7075, 0.7182], ["Al", 0.4812, 0.6981, 0.8625], ["Al", 0.9976, 0.7626, 0.5695], ["Mg", 0.2964, 0.051, 0.5719], ["O", 0.7074, 0.0814, 0.8044], ["Al", 0.1809, 0.7939, 0.7476], ["O", 0.7915, 0.7355, 0.6967], ["O", 0.7609, 0.5613, 0.864], ["O", 0.9631, 0.5234, 0.6567], ["O", 0.381, 0.0637, 0.6881], ["Mg", 0.0149, 0.7237, 0.4729], ["O", 0.3179, 0.8172, 0.6488], ["O", 0.7233, 0.0918, 0.6106], ["O", 0.9645, 0.1222, 0.6228], ["Mg", 0.2757, 0.8086, 0.5186], ["O", 0.1152, 0.83, 0.8697], ["O", 0.7983, 0.3054, 0.6681], ["Al", 0.1136, 0.1888, 0.6132], ["Al", 0.0218, 0.9435, 0.634], ["Al", 0.7232, 0.2177, 0.5242], ["O", 0.7443, 0.3384, 0.559], ["Mg", 0.7032, 0.2857, 0.6167], ["Mg", 0.0614, 0.4486, 0.8448], ["O", 0.3069, 0.7006, 0.7401], ["O", 0.9062, 0.268, 0.9679], ["O", 0.4978, 0.5351, 0.8669], ["O", 0.1414, 0.585, 0.7983], ["O", 0.0984, 0.288, 0.5], ["Al", 0.0354, 0.0056, 0.725], ["O", 0.0808, 0.3515, 0.5914], ["O", 0.9555, 0.0009, 0.7727], ["O", 0.7238, 0.0084, 0.9488], ["O", 0.6499, 0.3565, 0.9101], ["Al", 0.9804, 0.1912, 0.8584], ["O", 0.0447, 0.5491, 0.4557], ["O", 0.8923, 0.8552, 0.4367], ["Al", 0.5206, 0.0125, 0.517], ["O", 0.5009, 0.9175, 0.7677], ["O", 0.3633, 0.2886, 0.892], ["Mg", 0.8846, 0.1517, 0.6771], ["O", 0.7311, 0.4917, 0.717], ["Mg", 0.9624, 0.6967, 0.6831], ["Mg", 0.4871, 0.8294, 0.5744], ["Al", 0.4102, 0.3, 0.7646], ["Mg", 0.3741, 0.878, 0.9208], ["O", 0.3662, 0.9596, 0.5246], ["O", 0.3316, 0.3833, 0.4361], ["O", 0.0248, 0.0472, 0.4684], ["O", 0.1724, 0.925, 0.7135], ["O", 0.6962, 0.6501, 0.7826], ["O", 0.3274, 0.7269, 0.8853], ["Mg", 0.2286, 0.5039, 0.7497], ["Mg", 0.8131, 0.5048, 0.5661], ["O", 0.3759, 0.8724, 0.4319], ["Al", 0.1838, 0.3107, 0.5486], ["Al", 0.5961, 0.5758, 0.596], ["O", 0.0453, 0.3016, 0.893], ["Mg", 0.7524, 0.7808, 0.5236], ["O", 0.0089, 0.5633, 0.8882], ["Mg", 0.2016, 0.3632, 0.9122], ["O", 0.9403, 0.9562, 0.682], ["Al", 0.8223, 0.1022, 0.7678], ["O", 0.9893, 0.0282, 0.858], ["O", 0.2366, 0.4596, 0.8608], ["O", 0.0789, 0.4001, 0.7319], ["Mg", 0.1567, 0.6476, 0.9117], ["Al", 0.8601, 0.0591, 0.5849], ["O", 0.0593, 0.7465, 0.9525], ["Al", 0.0243, 0.9038, 0.8229], ["O", 0.059, 0.7773, 0.6375], ["O", 0.9229, 0.9076, 0.5901], ["O", 0.3897, 0.3736, 0.9842], ["O", 0.4739, 0.4714, 0.5815], ["Mg", 0.4768, 0.2831, 0.5738], ["O", 0.6367, 0.6253, 0.9798], ["O", 0.5951, 0.9508, 0.6708], ["O", 0.1757, 0.8708, 0.7968], ["O", 0.1935, 0.7548, 0.4665], ["O", 0.5824, 0.1151, 0.8708], ["O", 0.4051, 0.7282, 0.8137], ["Al", 0.6899, 0.6522, 0.7282], ["O", 0.7553, 0.0829, 0.7178], ["O", 0.2013, 0.2551, 0.6546], ["Mg", 0.56, 0.9637, 0.8256], ["O", 0.9221, 0.4995, 0.7899], ["O", 0.5343, 0.2032, 0.9629], ["O", 0.826, 0.5167, 0.9473], ["O", 0.2187, 0.581, 0.6079], ["O", 0.2812, 0.9761, 0.9555], ["O", 0.7012, 0.7229, 0.4666], ["O", 0.3703, 0.9573, 0.862], ["O", 0.5014, 0.5277, 0.4681], ["O", 0.8223, 0.222, 0.8728], ["O", 0.5284, 0.2388, 0.7329], ["Al", 0.0219, 0.1455, 0.5125], ["Al", 0.9968, 0.646, 0.7854], ["Mg", 0.4031, 0.131, 0.8664], ["O", 0.3702, 0.4466, 0.7904], ["Mg", 0.9867, 0.8726, 0.9104], ["Mg", 0.7607, 0.7275, 0.8343], ["O", 0.9707, 0.5968, 0.5768], ["O", 0.717, 0.4962, 0.623], ["O", 0.4541, 0.9925, 0.5991], ["O", 0.9283, 0.7725, 0.5206], ["Al", 0.2078, 0.7436, 0.6175], ["O", 0.5384, 0.0351, 0.4625], ["Al", 0.8109, 0.4683, 0.6679], ["O", 0.8971, 0.8866, 0.9803], ["O", 0.7314, 0.2379, 0.4707], ["O", 0.6805, 0.6205, 0.549], ["Mg", 0.7454, 0.4777, 0.7882]]}, "structure_after_r2scan": {"lattice_angstrom": [[10.88, 0.0, 0.0], [0.0, 10.88, 0.0], [0.0, 0.0, 32.127]], "sites_fractional": [["Si", 0.9773, 0.9836, 0.4273], ["Si", 0.271, 0.2805, 0.4074], ["Si", 0.9748, 0.4864, 0.4199], ["Si", 0.2628, 0.7809, 0.4239], ["Si", 0.4853, 0.9742, 0.4243], ["Si", 0.7697, 0.2772, 0.4279], ["Si", 0.4615, 0.484, 0.4272], ["Si", 0.7671, 0.7692, 0.4258], ["Si", 0.1091, 0.3756, 0.3764], ["Si", 0.3814, 0.1189, 0.3809], ["Si", 0.1204, 0.8847, 0.3821], ["Si", 0.3653, 0.6279, 0.3832], ["Si", 0.6158, 0.3766, 0.387], ["Si", 0.8649, 0.1242, 0.3854], ["Si", 0.6272, 0.8744, 0.3817], ["Si", 0.8676, 0.6292, 0.3804], ["Si", 0.9908, 0.2384, 0.3382], ["Si", 0.248, 0.0017, 0.3384], ["Si", 0.0009, 0.7512, 0.3393], ["Si", 0.2501, 0.5016, 0.3383], ["Si", 0.5041, 0.2529, 0.3395], ["Si", 0.7483, 0.001, 0.3392], ["Si", 0.4997, 0.7467, 0.3398], ["Si", 0.7425, 0.4977, 0.3402], ["Si", 0.125, 0.125, 0.2963], ["Si", 0.375, 0.375, 0.2963], ["Si", 0.125, 0.625, 0.2963], ["Si", 0.375, 0.875, 0.2963], ["Si", 0.625, 0.125, 0.2963], ["Si", 0.875, 0.375, 0.2963], ["Si", 0.625, 0.625, 0.2963], ["Si", 0.875, 0.875, 0.2963], ["Si", 0.0, 0.0, 0.254], ["Si", 0.25, 0.25, 0.254], ["Si", 0.0, 0.5, 0.254], ["Si", 0.25, 0.75, 0.254], ["Si", 0.5, 0.0, 0.254], ["Si", 0.75, 0.25, 0.254], ["Si", 0.5, 0.5, 0.254], ["Si", 0.75, 0.75, 0.254], ["Si", 0.125, 0.375, 0.2117], ["Si", 0.375, 0.125, 0.2117], ["Si", 0.125, 0.875, 0.2117], ["Si", 0.375, 0.625, 0.2117], ["Si", 0.625, 0.375, 0.2117], ["Si", 0.875, 0.125, 0.2117], ["Si", 0.625, 0.875, 0.2117], ["Si", 0.875, 0.625, 0.2117], ["Si", 0.0, 0.25, 0.1693], ["Si", 0.25, 0.0, 0.1693], ["Si", 0.0, 0.75, 0.1693], ["Si", 0.25, 0.5, 0.1693], ["Si", 0.5, 0.25, 0.1693], ["Si", 0.75, 0.0, 0.1693], ["Si", 0.5, 0.75, 0.1693], ["Si", 0.75, 0.5, 0.1693], ["Si", 0.125, 0.125, 0.127], ["Si", 0.375, 0.375, 0.127], ["Si", 0.125, 0.625, 0.127], ["Si", 0.375, 0.875, 0.127], ["Si", 0.625, 0.125, 0.127], ["Si", 0.875, 0.375, 0.127], ["Si", 0.625, 0.625, 0.127], ["Si", 0.875, 0.875, 0.127], ["Si", 0.0013, 0.9958, 0.0871], ["Si", 0.2474, 0.2519, 0.0856], ["Si", 0.0038, 0.4993, 0.0831], ["Si", 0.2553, 0.7483, 0.0826], ["Si", 0.5013, 0.998, 0.0834], ["Si", 0.7505, 0.2503, 0.0842], ["Si", 0.5039, 0.5017, 0.0822], ["Si", 0.7536, 0.7488, 0.0846], ["Si", 0.1269, 0.3722, 0.0399], ["Si", 0.3686, 0.1248, 0.0441], ["Si", 0.1321, 0.8837, 0.0439], ["Si", 0.3819, 0.6283, 0.0361], ["Si", 0.6382, 0.381, 0.0392], ["Si", 0.8742, 0.1157, 0.0459], ["Si", 0.6326, 0.8742, 0.041], ["Si", 0.8859, 0.6322, 0.0411], ["Si", 0.0052, 0.2233, 0.0036], ["Si", 0.2232, 0.0308, 0.9989], ["Si", 0.9991, 0.7788, 0.0004], ["Si", 0.2777, 0.4733, 0.9974], ["Si", 0.4872, 0.2609, 0.0065], ["Si", 0.78, 0.9767, 0.9987], ["Si", 0.5378, 0.7348, 0.9952], ["Si", 0.7501, 0.5308, 0.9963], ["Al", 0.3455, 0.537, 0.5693], ["O", 0.8499, 0.2659, 0.7663], ["Al", 0.9938, 0.338, 0.7756], ["O", 0.0404, 0.2605, 0.8205], ["O", 0.6179, 0.8041, 0.8629], ["Al", 0.8684, 0.6096, 0.9088], ["Mg", 0.1792, 0.4373, 0.4815], ["O", 0.1679, 0.7833, 0.5702], ["O", 0.8749, 0.1152, 0.5373], ["Al", 0.2848, 0.9492, 0.6724], ["Mg", 0.5372, 0.0348, 0.7273], ["Al", 0.5804, 0.0465, 0.6322], ["Al", 0.6965, 0.197, 0.8431], ["O", 0.8396, 0.7685, 0.9053], ["Al", 0.462, 0.7554, 0.7642], ["O", 0.6646, 0.3508, 0.8257], ["O", 0.6078, 0.859, 0.5333], ["O", 0.5562, 0.6983, 0.6204], ["Mg", 0.6731, 0.1618, 0.926], ["O", 0.3234, 0.2972, 0.7234], ["Al", 0.2731, 0.8228, 0.8462], ["O", 0.5425, 0.2123, 0.6347], ["O", 0.4005, 0.6776, 0.5465], ["O", 0.2242, 0.5031, 0.9513], ["O", 0.2584, 0.4459, 0.5351], ["O", 0.8762, 0.3834, 0.4348], ["Al", 0.0713, 0.4947, 0.6137], ["O", 0.1229, 0.1205, 0.56], ["O", 0.9416, 0.7613, 0.8173], ["Al", 0.3225, 0.3257, 0.8403], ["Mg", 0.4795, 0.3364, 0.9279], ["Mg", 0.3873, 0.2211, 0.6699], ["O", 0.3188, 0.2247, 0.5764], ["Mg", 0.6836, 0.8502, 0.9198], ["Mg", 0.3239, 0.5644, 0.8359], ["O", 0.1844, 0.0057, 0.6319], ["Mg", 0.5594, 0.6556, 0.5078], ["O", 0.0593, 0.6944, 0.7414], ["O", 0.3698, 0.1945, 0.8124], ["Mg", 0.8735, 0.3483, 0.9218], ["Al", 0.1683, 0.2723, 0.7097], ["Mg", 0.7106, 0.2695, 0.7239], ["Al", 0.644, 0.4526, 0.8691], ["O", 0.5848, 0.1417, 0.5395], ["O", 0.5202, 0.8009, 0.9494], ["Mg", 0.7751, 0.9062, 0.6952], ["O", 0.0555, 0.1577, 0.719], ["O", 0.1171, 0.1334, 0.9847], ["Mg", 0.5123, 0.7787, 0.6703], ["O", 0.5562, 0.6973, 0.7234], ["Al", 0.492, 0.7008, 0.8658], ["Al", 0.0053, 0.7519, 0.5715], ["Mg", 0.3062, 0.0407, 0.5756], ["O", 0.7264, 0.0724, 0.8089], ["Al", 0.1924, 0.7845, 0.7513], ["O", 0.8064, 0.7301, 0.7018], ["O", 0.7692, 0.5533, 0.8691], ["O", 0.9754, 0.5092, 0.6605], ["O", 0.3913, 0.0522, 0.69], ["Mg", 0.0197, 0.7224, 0.4735], ["O", 0.3302, 0.8038, 0.6517], ["O", 0.7354, 0.0779, 0.6141], ["O", 0.9753, 0.1123, 0.6256], ["Mg", 0.2812, 0.7987, 0.5221], ["O", 0.1272, 0.8163, 0.8729], ["O", 0.8088, 0.2932, 0.6715], ["Al", 0.1213, 0.1815, 0.615], ["Al", 0.0345, 0.9318, 0.6378], ["Al", 0.7313, 0.2042, 0.5266], ["O", 0.7495, 0.3249, 0.5619], ["Mg", 0.7138, 0.2729, 0.6199], ["Mg", 0.0525, 0.4355, 0.852], ["O", 0.3209, 0.6954, 0.7423], ["O", 0.9001, 0.2643, 0.9721], ["O", 0.5071, 0.5398, 0.8689], ["O", 0.1688, 0.5996, 0.8063], ["O", 0.109, 0.2795, 0.502], ["Al", 0.0506, 0.9999, 0.7292], ["O", 0.0889, 0.3424, 0.593], ["O", 0.9705, 0.9932, 0.7773], ["O", 0.7259, 0.0052, 0.952], ["O", 0.6491, 0.351, 0.9112], ["Al", 0.9825, 0.1771, 0.8651], ["O", 0.0473, 0.5445, 0.4597], ["O", 0.8952, 0.8541, 0.4393], ["Al", 0.5262, 0.9971, 0.5196], ["O", 0.515, 0.9084, 0.7713], ["O", 0.3539, 0.2656, 0.8922], ["Mg", 0.901, 0.1427, 0.6806], ["O", 0.7479, 0.4827, 0.7201], ["Mg", 0.9751, 0.6824, 0.6878], ["Mg", 0.4945, 0.8152, 0.5794], ["Al", 0.4183, 0.2787, 0.7671], ["Mg", 0.3685, 0.8674, 0.9237], ["O", 0.3709, 0.9505, 0.528], ["O", 0.3354, 0.3849, 0.4377], ["O", 0.0295, 0.0417, 0.4701], ["O", 0.1845, 0.9153, 0.7169], ["O", 0.716, 0.6335, 0.7865], ["O", 0.3352, 0.7107, 0.8888], ["Mg", 0.2425, 0.5147, 0.7566], ["Mg", 0.821, 0.4922, 0.5674], ["O", 0.3791, 0.8711, 0.4349], ["Al", 0.1944, 0.2989, 0.5508], ["Al", 0.6069, 0.564, 0.5986], ["O", 0.0402, 0.2918, 0.8994], ["Mg", 0.7611, 0.7687, 0.5256], ["O", 0.0109, 0.5549, 0.8945], ["Mg", 0.1988, 0.3514, 0.9166], ["O", 0.9553, 0.9524, 0.6861], ["Al", 0.839, 0.0961, 0.7718], ["O", 0.9966, 0.0138, 0.8644], ["O", 0.2281, 0.4356, 0.8631], ["O", 0.1066, 0.3915, 0.7406], ["Mg", 0.1565, 0.6472, 0.914], ["Al", 0.872, 0.0477, 0.588], ["O", 0.0622, 0.7473, 0.956], ["Al", 0.0358, 0.8964, 0.826], ["O", 0.0726, 0.7678, 0.6439], ["O", 0.9347, 0.8955, 0.5942], ["O", 0.39, 0.3695, 0.9844], ["O", 0.4825, 0.4605, 0.5856], ["Mg", 0.489, 0.2715, 0.5758], ["O", 0.6384, 0.6265, 0.9838], ["O", 0.608, 0.9415, 0.675], ["O", 0.1851, 0.8662, 0.7996], ["O", 0.1994, 0.7509, 0.4691], ["O", 0.5847, 0.1096, 0.8716], ["O", 0.4122, 0.721, 0.8171], ["Al", 0.7058, 0.6425, 0.7323], ["O", 0.7736, 0.0769, 0.722], ["O", 0.2026, 0.2467, 0.6574], ["Mg", 0.5798, 0.9578, 0.8272], ["O", 0.948, 0.4863, 0.7981], ["O", 0.5355, 0.1978, 0.9642], ["O", 0.8248, 0.5124, 0.9522], ["O", 0.2272, 0.5686, 0.6118], ["O", 0.2778, 0.9697, 0.9582], ["O", 0.7094, 0.7178, 0.4683], ["O", 0.3769, 0.9372, 0.8656], ["O", 0.4981, 0.5353, 0.471], ["O", 0.8233, 0.2081, 0.8783], ["O", 0.55, 0.2191, 0.7432], ["Al", 0.0304, 0.1381, 0.5144], ["Al", 0.0179, 0.6376, 0.7923], ["Mg", 0.4052, 0.1099, 0.8669], ["O", 0.3691, 0.4208, 0.7952], ["Mg", 0.9953, 0.869, 0.911], ["Mg", 0.773, 0.7156, 0.8374], ["O", 0.9777, 0.588, 0.5807], ["O", 0.7282, 0.4836, 0.6257], ["O", 0.4652, 0.9798, 0.6027], ["O", 0.9367, 0.7633, 0.523], ["Al", 0.2167, 0.7316, 0.6212], ["O", 0.5452, 0.0244, 0.4657], ["Al", 0.822, 0.4558, 0.6705], ["O", 0.8948, 0.8829, 0.9863], ["O", 0.7371, 0.2307, 0.4734], ["O", 0.6882, 0.609, 0.5513], ["Mg", 0.7677, 0.4606, 0.7893]]}, "definitions": "The barrier for holes is the channel's valence edge less the insulator's, and that for electrons is the insulator's conduction edge less the channel's. By our own rule, the glass's valence edge passes over one filled level for every 20 anions, which in oxides usually puts it 0.2 to 0.7 eV under the highest, and with nitrogen can put it further. Its conduction edge passes over up to as many empty levels that are spread over fewer than ten atoms.", "run_times": ["r²SCAN and HSE06 on the channel's crystal in our DFT code (8 atoms): 26 s on 16 vCPUs (Intel Xeon).", "melt, quench and vibrations of the glass with PET-MAD, 6 runs (126 atoms): 1,269 to 2,663 s each on 4 vCPUs (AMD EPYC, Intel Xeon).", "r²SCAN relaxation of the glass in our DFT code, 6 runs (126 atoms): 90 to 244 s each on 16 vCPUs (AMD EPYC, Intel Xeon).", "levels of the glass in our DFT code, once with HSE06 and twice with dielectric-dependent PBE0, 6 runs (126 atoms): 185 to 324 s each on 16 vCPUs (AMD EPYC).", "melt and quench of the insulator on the channel with PET-MAD, 10 runs (248 atoms): 1,133 to 1,748 s each on 16 vCPUs (AMD EPYC).", "r²SCAN relaxation of the stack in our DFT code, 10 runs (248 atoms): 90 to 216 s each on 16 vCPUs (AMD EPYC, Intel Xeon)."]}